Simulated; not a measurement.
{"formula": "LaRuPF", "space_group": "P4/nmm", "property": "Mössbauer parameters", "of": {"nucleus": "99Ru"}, "method": {"name": "r²SCAN", "program": "dft", "known_error": "In our tests its isomer shifts missed 11 measured ones by 0.06 mm/s on average, of a range of 1.9."}, "notes": ["The parameters are for atoms at rest. Velocities are for the γ ray of 89.4 keV. The coupling is eQVzz, for the excited level's tabulated quadrupole moment Q of +231 mb (Stone, IAEA, INDC(NDS)-0833, 2021).", "The hyperfine field rests on the calculated magnetic order, leaves out its orbital and dipolar parts, which can be as large, and isn't given as a value. In our tests on two oxides, with parallel spins, it was 0.9 and 2.9 times the measured one.", "The isomer shift is against Ru metal, from the density at the nucleus by a straight line that is fitted to the measured shifts of 11 sites. Four of those are complex ions, which we calculated in salts of our own choice. We haven't compared this nucleus's calculated couplings with measured ones.", "The gradients are those of the magnetic state, whose order, uneven filling of the orbitals or slight distortion can give a site a gradient or an asymmetry that the structure's symmetry forbids."], "caution": "The crystal's structure or ground state is in some doubt; see the notes after the results.", "values": {"sites": {"Ru": {"isomer_shift_mm_per_s": -0.37, "quadrupole_coupling_mm_per_s": 0.21, "Vzz_1e21_V_per_m2": 2.69, "asymmetry": 0, "Vzz_axis": "along c", "contact_hyperfine_field_T": null}}}, "structure": {"origin_choice": 2, "cell": {"a": 4.029, "c": 8.427}, "sites": [["La", "2c", 0.25, 0.25, 0.3096], ["Ru", "2a", 0.75, 0.25, 0], ["P", "2c", 0.25, 0.25, 0.859], ["F", "2b", 0.75, 0.25, 0.5]], "relaxed_in": "r²SCAN", "starting_structure": "a calculated one from the Alexandria database"}, "ground_state": {"method": "r²SCAN", "program": "dft", "energy_above_hull_meV_per_atom": 0, "magnetic_order": "ferromagnetic", "kind_of_order_is_decided_in_this_method": false}, "notes_on_the_results": {"notes": ["At Ru the calculation gives a contact hyperfine field of +2.3 T, counted as positive along the crystal's net spin moment.", "By Löwdin's projections, Ru's d orbitals hold 7.49 electrons, and dxy + dx²−y² − (dxz + dyz)/2 − dz² is −0.19, with z along the axis of Vzz. These counts move charge from anions to cations, so they compare only between sites with like neighbours, and to about 0.03 electron. A positive imbalance makes Vzz more positive, but uneven p orbitals, which aren't counted, often outweigh it.", "The remaining notes are on the crystal's structure and ground state.", "The magnetic order is undecided, since the lowest states are too close to rank with confidence. DFT often gives a metal weak moments that the real one lacks, so this one's may not be real."]}, "run_times": {"this_property": ["r²SCAN single point with electric field gradients, 2 runs (8 atoms, spin-polarised): 32 s (1,280 k-points) and 44 s (2,800 k-points) on 16 vCPUs (AMD EPYC).", "r²SCAN single point (8 atoms, 648 k-points, spin-polarised): 64 s on 4 vCPUs (AMD EPYC).", "Together these used 25 vCPU-minutes."]}}